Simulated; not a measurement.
{"formula": "Sc2HfPt3", "space_group": "Immm", "property": "electric field gradients and quadrupole couplings", "method": {"name": "r²SCAN", "program": "dft", "known_error": "These runs use's own PAW data, which differ from the ground state's."}, "notes": ["The gradients are for atoms at rest. Vzz is the tensor's principal value of largest size. A coupling is the size of eQVzz/h, for the isotope's tabulated quadrupole moment Q (Stone, IAEA, INDC(NDS)-0833, 2021). A site's number counts its element's sites in the structure's order.", "Spin–orbit coupling is left out, which can move the gradients at and beside Hf and Pt. In our tests it moved some heavy elements' by next to nothing, and Bi's in Bi₂Se₃ by over half."], "caution": "Some of these results are doubtful; see the notes after them.", "values": {"sites": {"Sc": {"Vzz_1e21_V_per_m2": -0.81, "asymmetry": 0.8, "isotope": "45Sc", "quadrupole_coupling_size_MHz": 4.33, "highest_NQR_line_MHz": 0.866}, "Hf": {"Vzz_1e21_V_per_m2": 8.61, "asymmetry": 0.58, "isotope": "177Hf", "quadrupole_coupling_size_MHz": 701, "highest_NQR_line_MHz": 145}, "Pt1": {"Vzz_1e21_V_per_m2": 20.2, "asymmetry": 0.96, "Vzz_axis": "along a"}, "Pt2": {"Vzz_1e21_V_per_m2": 19.2, "asymmetry": 0.34, "Vzz_axis": "along a"}}}, "structure": {"cell": {"a": 3.41, "b": 4.336, "c": 15.084}, "sites": [["Sc", "4i", 0, 0, 0.3226], ["Hf", "2b", 0, 0.5, 0.5], ["Pt", "2d", 0.5, 0, 0.5], ["Pt", "4i", 0, 0, 0.1407]], "relaxed_in": "r²SCAN", "starting_structure": "a guess, made by putting other elements into another crystal's structure, and relaxing or resizing it with learned potentials"}, "ground_state": {"method": "r²SCAN", "program": "dft", "energy_above_hull_meV_per_atom": 9, "magnetic_order": "none"}, "notes_on_the_results": {"notes": ["By Löwdin's projections in the DFT code, Pt1's d orbitals hold 8.97 electrons, and dxy + dx²−y² − (dxz + dyz)/2 − dz² is −0.03, with z along the axis of Vzz; Pt2's d orbitals hold 8.99 electrons, and dxy + dx²−y² − (dxz + dyz)/2 − dz² is −0.02, with z along the axis of Vzz. These counts move charge from anions to cations, so they compare only between sites with like neighbours, and to about 0.03 electron. A positive imbalance makes Vzz more positive, but uneven p orbitals, which aren't counted, often outweigh it.", "The gradient at Pt1 and Pt2 is what is left of large parts that cancel.", "At Sc and Hf, a coarser mesh of k-points may change the gradient by up to a quarter, or by 0.04 × 10²¹ V/m² where it is small.", "We haven't compared a gradient at Pt1 and Pt2 with measurement, so the known error doesn't cover it.", "Where the asymmetry is near 1, Vzz's sign and axis say little.", "The remaining notes are on the crystal's structure and ground state.", "Spin–orbit coupling takes the ground state's density of states at the Fermi level from 0.51 to 0.40 per eV per atom."]}, "run_times": {"this_property": ["r²SCAN single point with electric field gradients (6 atoms, 3,456 k-points): 2.6 min on 4 vCPUs (Intel Xeon).", "r²SCAN single point with electric field gradients on a coarser k-mesh as a check (6 atoms, 1,875 k-points): 1.7 min on 4 vCPUs (Intel Xeon).", "r²SCAN single point (6 atoms, 972 k-points): 36 s on 4 vCPUs (AMD EPYC).", "Together these used 20 vCPU-minutes."]}}